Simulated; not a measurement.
{"series": "Fluorite oxides with 2 Ge on cation sites and 2 Ti on cation sites, in a cell of 32 formula units, stress-free", "what_changes": "the host", "about": "These values are gathered from the members' own records, and the series may have further members that aren't given here. A pair of members is compared in the methods that have both. The methods disagree on it if two put it in opposite orders, each by more than any stated margin, and it's otherwise too close to tell if one is within that margin. Signs are counted likewise. A percentage is null where the mean size is within the margin. Agreement between methods doesn't show that they're right.", "quantities": [{"quantity": "the monoclinic (P2₁/c) phase's energy over the polar phase's, in meV per formula unit", "methods_and_checks": ["DFT, from structures that the learned potential PET-MAD proposed. Each semilocal functional has its own relaxations, and any other method is a single point on those of r²SCAN+rVV10. The nearest checks against measurements follow, for r²SCAN+rVV10. The tetragonal phase's energy over the monoclinic's at 0 K, against the heats of that change in hot HfO2 and ZrO2: 28% too high on 2 values (mark 30%); the change is 98% off. This missed our marks. Whether the dopants with which one lab found a high remanent polarisation (Y, La, Sr, Ba, Nd, Sm and Er) favour polar over monoclinic HfO2, at 6.25%, more than those with a low one (Al, Ga, In, Mg, Co and Ni): 42 of 42 pairs go the right way. This met our marks. The order within either group wasn't tested. Which way HfO2's phases move with more Y, Sr, Ba, Mg or Ce, against experiment: 5 of 6 go the right way. This met our marks. The wrong one is Mg's."], "members": [{"member": "Hf0.5Zr0.5O2", "r²SCAN+rVV10": -29.9, "r²SCAN": -43.3, "PBEsol": -47.3, "LDA": -37.7, "HSE06": -55.5}, {"member": "ZrO2", "note": "Its own record lists a doubt. The cell that is listed as the polar phase is strongly distorted, and lies 34% of the way to the tetragonal phase.", "r²SCAN": -33.1, "PBEsol": -41.8, "LDA": -32.3, "HSE06": -43.5}]}, {"quantity": "the tetragonal (P4₂/nmc) phase's energy over the polar phase's, in meV per formula unit", "methods_and_checks": ["DFT, from structures that the learned potential PET-MAD proposed. Each semilocal functional has its own relaxations, and any other method is a single point on those of r²SCAN+rVV10. The nearest checks against measurements follow, for r²SCAN+rVV10. The tetragonal phase's energy over the monoclinic's at 0 K, against the heats of that change in hot HfO2 and ZrO2: 28% too high on 2 values (mark 30%); the change is 98% off. This missed our marks. Whether the dopants with which one lab found a high remanent polarisation (Y, La, Sr, Ba, Nd, Sm and Er) favour polar over monoclinic HfO2, at 6.25%, more than those with a low one (Al, Ga, In, Mg, Co and Ni): 42 of 42 pairs go the right way. This met our marks. The order within either group wasn't tested. Which way HfO2's phases move with more Y, Sr, Ba, Mg or Ce, against experiment: 5 of 6 go the right way. This met our marks. The wrong one is Mg's."], "members": [{"member": "Hf0.5Zr0.5O2", "r²SCAN+rVV10": -1.2, "r²SCAN": 0.4, "PBEsol": 0.0, "LDA": -4.6, "HSE06": -3.7}, {"member": "ZrO2", "note": "Its own record lists a doubt. The cell that is listed as the polar phase is strongly distorted, and lies 34% of the way to the tetragonal phase.", "r²SCAN": -12.6, "PBEsol": -13.3, "LDA": -26.0, "HSE06": -8.9}]}, {"quantity": "the polar phase's gap, in eV", "methods_and_checks": ["DFT, from structures that the learned potential PET-MAD proposed. Each semilocal functional has its own relaxations, and any other method is a single point on those of r²SCAN+rVV10. The gap counts a defect's level. The nearest checks against measurements follow. The HSE06 gap, against a film of Hf0.5Zr0.5O2: 6% too high on 1 value (mark 10%). This met our marks."], "members": [{"member": "Hf0.5Zr0.5O2", "r²SCAN+rVV10": 3.38, "r²SCAN": 3.44, "PBEsol": 3.01, "LDA": 3.04, "HSE06": 4.67}, {"member": "ZrO2", "note": "Its own record lists a doubt. The cell that is listed as the polar phase is strongly distorted, and lies 34% of the way to the tetragonal phase.", "r²SCAN+rVV10": 3.55, "r²SCAN": 3.6, "PBEsol": 3.02, "LDA": 3.05, "HSE06": 4.83}], "agreement": {"margin": 0.03, "all methods": {"on_each_member's_sign": {"agree": 2, "disagree": 0}, "on_each_pair's_order": {"agree": 0, "disagree": 0, "too_close_to_tell": 1}}, "r²SCAN against r²SCAN+rVV10": {"on_each_member's_sign": {"agree": 2, "disagree": 0}, "on_each_pair's_order": {"agree": 1, "disagree": 0}, "mean_difference": 0.055, "mean_absolute_difference_as_percent_of_the_mean_size": 1.6, "mean_absolute_difference_in_changes_between_members_as_percent_of_their_mean_size": 5.9}, "PBEsol against r²SCAN+rVV10": {"on_each_member's_sign": {"agree": 2, "disagree": 0}, "on_each_pair's_order": {"agree": 0, "disagree": 0, "too_close_to_tell": 1}, "mean_difference": -0.45, "mean_absolute_difference_as_percent_of_the_mean_size": 13.0, "mean_absolute_difference_in_changes_between_members_as_percent_of_their_mean_size": 94.1}, "LDA against r²SCAN+rVV10": {"on_each_member's_sign": {"agree": 2, "disagree": 0}, "on_each_pair's_order": {"agree": 0, "disagree": 0, "too_close_to_tell": 1}, "mean_difference": -0.42, "mean_absolute_difference_as_percent_of_the_mean_size": 12.1, "mean_absolute_difference_in_changes_between_members_as_percent_of_their_mean_size": 94.1}, "HSE06 against r²SCAN+rVV10": {"on_each_member's_sign": {"agree": 2, "disagree": 0}, "on_each_pair's_order": {"agree": 1, "disagree": 0}, "mean_difference": 1.29, "mean_absolute_difference_as_percent_of_the_mean_size": 37.1, "mean_absolute_difference_in_changes_between_members_as_percent_of_their_mean_size": 5.9}}}, {"quantity": "the barrier to uniform reversal by the tetragonal structure, in meV per formula unit", "methods_and_checks": ["DFT, from structures that the learned potential PET-MAD proposed. Each semilocal functional has its own relaxations, and any other method is a single point on those of r²SCAN+rVV10. A barrier is its top over the starting state, so it leaves out the larger climb from any lower structure on the way. Barriers have no measured values. The nearest checks against measurements follow, for r²SCAN+rVV10. The steepest slope of a uniform reversal's energy against its polarisation, on the route where it's least, against the coercive fields along c of (111) HfO2 films with Ce, Y or Zr: 7.7 times as large on 5 values (mark 50%). This missed our marks. Films switch by nuclei and moving walls."], "members": [{"member": "Hf0.5Zr0.5O2", "r²SCAN+rVV10": 26.1, "r²SCAN": 21.3, "PBEsol": 34.3, "LDA": 32.4, "HSE06": 19.2}, {"member": "ZrO2", "note": "Its own record lists a doubt. The cell that is listed as the polar phase is strongly distorted, and lies 34% of the way to the tetragonal phase.", "r²SCAN": 20.2, "PBEsol": 21.7, "LDA": 23.5, "HSE06": 24.6}]}, {"quantity": "the barrier to uniform reversal across the cation planes, in meV per formula unit", "methods_and_checks": ["DFT, from structures that the learned potential PET-MAD proposed. Each semilocal functional has its own relaxations, and any other method is a single point on those of r²SCAN+rVV10. A barrier is its top over the starting state, so it leaves out the larger climb from any lower structure on the way. Barriers have no measured values. The nearest checks against measurements follow, for r²SCAN+rVV10. The steepest slope of a uniform reversal's energy against its polarisation, on the route where it's least, against the coercive fields along c of (111) HfO2 films with Ce, Y or Zr: 7.7 times as large on 5 values (mark 50%). This missed our marks. Films switch by nuclei and moving walls."], "members": [{"member": "Hf0.5Zr0.5O2", "r²SCAN+rVV10": 144.4, "r²SCAN": 161.9, "PBEsol": 141.6, "LDA": 133.7, "HSE06": 180.4}, {"member": "ZrO2", "note": "Its own record lists a doubt. The cell that is listed as the polar phase is strongly distorted, and lies 34% of the way to the tetragonal phase. In r²SCAN, the reversed state of the route across the cation planes relaxed to a structure nearer to the tetragonal phase.", "PBEsol": 128.8, "LDA": 119.8, "HSE06": 176.5}]}, {"quantity": "the barrier on the lowest free path found, in meV per formula unit", "methods_and_checks": ["DFT, from structures that the learned potential PET-MAD proposed. Each semilocal functional has its own relaxations, and any other method is a single point on those of r²SCAN+rVV10. A barrier is its top over the starting state, so it leaves out the larger climb from any lower structure on the way. On a free path the rows of atoms needn't reverse in step, so its barrier depends on the cell's size. The main method is r²SCAN+rVV10. The other methods have only the saddle that is highest in the main one. Barriers have no measured values. The nearest checks against measurements follow, for r²SCAN+rVV10. The steepest slope of a uniform reversal's energy against its polarisation, on the route where it's least, against the coercive fields along c of (111) HfO2 films with Ce, Y or Zr: 7.7 times as large on 5 values (mark 50%). This missed our marks. Films switch by nuclei and moving walls."], "members": [{"member": "Hf0.5Zr0.5O2", "note": "Its own record lists a doubt. The structure found as the free path's top lies no higher than an end of its path in HSE06 (-1.6 meV per formula unit), so it's no top there, and isn't given as a barrier. The free path's top lies at 0.22 eV a cell in PET-MAD and 0.24 in r²SCAN+rVV10, where an atom has moved 0.58 Å from the path. So the search is a poor guide here, and it wasn't tested that this saddle still joins the two states.", "r²SCAN": 4.4, "PBEsol": 11.0, "LDA": 14.5}, {"member": "ZrO2", "note": "Its own record lists a doubt. The cell that is listed as the polar phase is strongly distorted, and lies 34% of the way to the tetragonal phase. In PET-MAD the free path passes through a structure 12 meV per formula unit below both polar states. The barrier that is given counts from the start, and the climb out of that structure is larger.", "r²SCAN": 0.4, "PBEsol": 2.8, "LDA": 5.0, "HSE06": 0.2}]}, {"quantity": "the polarisation that reverses by the tetragonal structure, in μC/cm²", "methods_and_checks": ["DFT, from structures that the learned potential PET-MAD proposed. Each semilocal functional has its own relaxations, and any other method is a single point on those of r²SCAN+rVV10. The nearest checks against measurements follow, for r²SCAN+rVV10. The polarisation by the tetragonal route, against spontaneous ones inferred from Y-doped HfO2 films: 12% off on 3 values (mark 20%). This met our marks. That polarisation, against √3 times the remanent one of (111) HfO2 films with Ce, Y or Zr: 2.1 times as large on 5 values (mark 20%); the changes are 46% off; 2 of 2 go the right way. This missed our marks. A remanent value counts only the part of a film that is polar and switches."], "members": [{"member": "Hf0.5Zr0.5O2", "r²SCAN+rVV10": 42.3, "r²SCAN": 35.9, "PBEsol": 44.1, "LDA": 48.4}, {"member": "ZrO2", "note": "Its own record lists a doubt. The cell that is listed as the polar phase is strongly distorted, and lies 34% of the way to the tetragonal phase.", "r²SCAN": 31.7, "PBEsol": 42.7, "LDA": 47.0}]}, {"quantity": "the polarisation that reverses across the cation planes, in μC/cm²", "methods_and_checks": ["DFT, from structures that the learned potential PET-MAD proposed. Each semilocal functional has its own relaxations, and any other method is a single point on those of r²SCAN+rVV10. The nearest checks against measurements follow, for r²SCAN+rVV10. The polarisation by the tetragonal route, against spontaneous ones inferred from Y-doped HfO2 films: 12% off on 3 values (mark 20%). This met our marks. That polarisation, against √3 times the remanent one of (111) HfO2 films with Ce, Y or Zr: 2.1 times as large on 5 values (mark 20%); the changes are 46% off; 2 of 2 go the right way. This missed our marks. A remanent value counts only the part of a film that is polar and switches."], "members": [{"member": "Hf0.5Zr0.5O2", "r²SCAN+rVV10": 80.8, "r²SCAN": 85.9, "PBEsol": 79.4, "LDA": 77.6}, {"member": "ZrO2", "note": "Its own record lists a doubt. The cell that is listed as the polar phase is strongly distorted, and lies 34% of the way to the tetragonal phase. In r²SCAN, the reversed state of the route across the cation planes relaxed to a structure nearer to the tetragonal phase.", "PBEsol": 81.1, "LDA": 78.8}]}]}